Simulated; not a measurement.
{"reaction": "Ru(EtCp)Et(CO)2 → RuEt(CO)2 + EtCp", "what": "Loss of EtCp from dicarbonyl(ethyl)(ethylcyclopentadienyl)ruthenium as a radical, in the gas", "ligands": {"EtCp": "ethylcyclopentadienyl", "Et": "ethyl", "CO": "carbonyl"}, "about": "Each species is calculated as one uncharged molecule in vacuum, in its lowest form found, whatever its form in a real solid, liquid or vapour. Molecules are chosen to fill series, and some have never been made.", "method": {"program": "Our DFT code, in Gaussian basis sets, with all electrons and scalar relativity (X2C).", "structures": "Shapes, conformers and spins were searched with the learned potential OrbMol-v2. The lowest few of each spin were then relaxed in PBE0-D3(BJ), which also gave the harmonic vibrations. That used x2c-TZVPPall on C and H, and the energies' basis on other atoms.", "energies": "Single points on those structures, each with a search for lower electronic states, in x2c-TZVPPall (quadruple zeta from K on) with added diffuse functions, and with no counterpoise correction. Open shells are unrestricted, and so is a singlet where that lowers it. Each species has the spin that is lowest in ωB97M-V, which is the main method. ωB97M(2) is a double hybrid. Its second-order term can fail badly for a partly filled d shell, above all in the first row.", "CCSD(T)": "On restricted Hartree–Fock orbitals, in x2c-TZVPPall, plus MP2's change on going to x2c-QZVPPall with added diffuse functions. Hf to Hg instead have cc-pwCVTZ-PP and cc-pwCVQZ-PP, with core potentials. The valence is correlated, with any shells just under it, and the rest is frozen. It isn't extrapolated to a complete basis.", "ωB97M-V in PySCF": "A repeat in a second code, PySCF, on the same structures, in def2-TZVPPD, which has core potentials beyond Kr and otherwise no relativity.", "thermal_terms": "An ideal gas at 1 bar, of rigid rotors with PBE0-D3(BJ)'s unscaled harmonic vibrations. The entropy of modes under about 100 cm⁻¹ is damped by Grimme's formula. Only one conformer counts, so entropies and free energies of floppy molecules are rough. All the methods share these terms, and the spin–orbit shift.", "charges_and_bond_orders": "Intrinsic charges and spin populations come from our DFT code's own form of intrinsic atomic orbitals, and bond orders are Wiberg–Mayer indices in similar orbitals.", "spin_orbit_coupling": "Its shift is that of self-consistent two-component PBE0, in a triple-zeta basis with spin–orbit core potentials on heavy atoms. A light degenerate radical has its first-order lowering instead, and a free F, Cl or Br atom has its hydride's shift plus that lowering (an atom's from our DFT code's built-in PBE atom)."}, "check_against_measurements": "This reaction counts as unchecked, as the check had too few cases like it. On 30 measured transition metals' bond enthalpies (nearly all to F, Cl or methyl, and none of them to Zr or Hf), ωB97M-V is off by a mean of 18 kJ/mol (4.8%), and passes the marks that were set beforehand.", "check_of_the_search": "Of 139 random reactions that were searched again, with 2.5 times the effort and other random starts, 0 of 263 species and 2 of 32 saddles came out over 4 kJ/mol lower. The largest fall in a barrier was 41 kJ/mol (13%). The reaction enthalpies moved by a mean of 0.1 kJ/mol (0.04%). That leaves out 1 whose repeat hadn't ended.", "doubts": ["Some of these results are doubtful; see the notes after them."], "products_less_reactants": {"enthalpy_at_298_K_kJ_per_mol": {"ωB97M-V": 364.8, "PBE0-D3(BJ)": 352.8, "r²SCAN-D4": 349.2, "ωB97M(2)": 413.4, "CCSD(T)": 397.2, "ωB97M-V in PySCF": 368.6}, "agreement": "The 6 values agree on its sign. They span 64 kJ/mol, or 18% of ωB97M-V's.", "its_parts_kJ_per_mol": {"ωB97M-V electronic energy": 384.2, "spin–orbit shift": -0.6, "PBE0-D3(BJ) zero-point energy": -20.9, "heating to 298 K": 2.0}, "PBE0-D3(BJ)_entropy_at_298_K_J_per_mol_K": 216, "ωB97M-V_Gibbs_energy_at_1_bar_kJ_per_mol": {"298 K": 300, "500 K": 255, "700 K": 210}, "D3(BJ)_dispersion's_part_of_PBE0's_value_kJ_per_mol": 26.9}, "the_broken_bond_in_PBE0-D3(BJ)": {"ligand": "EtCp", "binds": "by 5 of its 5 possible donor atoms", "distances_Å": {"Ru–C": [2.251, 2.261, 2.264, 2.275, 2.285]}, "sum_of_those_bonds'_orders": 1.09, "ligand's_intrinsic_charge_e": -0.28, "ligand's_Bader_charge_e": -0.2, "electronic_energy_to_part_the_unrelaxed_fragments_kJ_per_mol": 494, "their_relaxation_afterwards_kJ_per_mol": {"the rest": -104, "the ligand": -17}}, "ceilings_on_the_rate": {"method": "A rough ceiling, as no path was searched: the equilibrium constant, times the rate at which the two products would rejoin if every collision of hard spheres 5 Å across did so, and at most kT/h. A barrier to rejoining, a change of spin or the need to line up makes the real rate lower, perhaps by powers of ten. It's the forward rate alone, in the high-pressure limit, so a small molecule at a reactor's pressure can be far slower, and a surface far faster. The rates aren't checked against measurements, and an error of 10 kJ/mol changes one 8-fold at 300 °C. The methods share their entropies, whose error can be tenfold too, and isn't in the spread.", "200 °C": {"log10_of_the_rate_per_s": {"ωB97M-V": -19.1, "PBE0-D3(BJ)": -17.8, "r²SCAN-D4": -17.4, "ωB97M(2)": -24.5, "CCSD(T)": -22.7}, "spread_across_methods_in_powers_of_ten": 7.1, "in_ωB97M-V": {"set_by": "the products' parting", "ΔH_kJ_per_mol": 364, "log10_of_the_prefactor_of_exp(−ΔH/RT)_per_s": 21.1}}, "300 °C": {"log10_of_the_rate_per_s": {"ωB97M-V": -12.1, "PBE0-D3(BJ)": -11.0, "r²SCAN-D4": -10.7, "ωB97M(2)": -16.5, "CCSD(T)": -15.0}, "spread_across_methods_in_powers_of_ten": 5.8, "in_ωB97M-V": {"set_by": "the products' parting", "ΔH_kJ_per_mol": 363, "log10_of_the_prefactor_of_exp(−ΔH/RT)_per_s": 21.0}}, "400 °C": {"log10_of_the_rate_per_s": {"ωB97M-V": -7.1, "PBE0-D3(BJ)": -6.2, "r²SCAN-D4": -5.9, "ωB97M(2)": -10.9, "CCSD(T)": -9.7}, "spread_across_methods_in_powers_of_ten": 5.0, "in_ωB97M-V": {"set_by": "the products' parting", "ΔH_kJ_per_mol": 363, "log10_of_the_prefactor_of_exp(−ΔH/RT)_per_s": 21.0}}}, "species": [{"species": "Ru(EtCp)Et(CO)2", "name": "dicarbonyl(ethyl)(ethylcyclopentadienyl)ruthenium", "formula": "C11H14O2Ru", "spin": "singlet", "spins_tried": ["singlet", "triplet", "quintet"], "starts_relaxed": {"by the learned potential": 50, "by DFT, until clearly higher": 9}, "in_PBE0-D3(BJ)": {"bonds_to_the_centre": [{"ligand": "EtCp", "count": 1, "binds": "by 5 of its 5 possible donor atoms", "distances_Å": {"Ru–C": [2.251, 2.261, 2.264, 2.275, 2.285]}, "sum_of_those_bonds'_orders": 1.09, "ligand's_intrinsic_charge_e": -0.28}, {"ligand": "Et", "count": 1, "distances_Å": {"Ru–C": 2.148}, "bond_order": 0.69, "relaxed_force_constant_N_per_m": 185, "ligand's_intrinsic_charge_e": -0.21}, {"ligand": "CO", "count": 2, "distances_Å": {"Ru–C": 1.852}, "bond_order": 1.09, "relaxed_force_constant_N_per_m": 350, "ligand's_intrinsic_charge_e": -0.07}], "angles_degrees": {"C–Ru–C": [86, 87, 90], "C–Ru–EtCp": [120, 129, 131]}, "centre's_charge_e": {"intrinsic": 0.64, "Bader": 0.77}, "dipole_moment_D": 3.51, "highest_filled_level_eV": -6.47, "orbital_gap_eV": 5.83, "zero_point_energy_kJ_per_mol": 589.0, "entropy_at_298_K_J_per_mol_K": 516, "strongest_harmonic_infrared_bands_[cm⁻¹,km/mol]": [[550, 49], [600, 51], [2058, 934], [2112, 791], [3018, 53]], "atoms_Å": "Ru 0.000 0.000 0.000; C 1.555 0.717 1.482; C 0.711 -0.193 2.163; C 1.106 -1.455 2.861; C 2.235 -2.221 2.194; C -0.605 0.378 2.160; C -0.556 1.614 1.483; C 0.786 1.830 1.050; H 2.607 0.575 1.293; H 0.225 -2.095 2.948; H 1.394 -1.198 3.887; H 1.956 -2.520 1.183; H 3.144 -1.620 2.126; H 2.478 -3.120 2.761; H -1.479 -0.068 2.609; H -1.389 2.278 1.314; H 1.155 2.694 0.521; C 2.294 0.793 -1.910; C 1.594 -0.439 -1.370; H 1.614 1.432 -2.477; H 2.726 1.406 -1.116; H 3.114 0.515 -2.583; H 2.299 -1.066 -0.818; H 1.227 -1.044 -2.201; C -0.945 0.583 -1.482; O -1.527 0.952 -2.396; C -0.587 -1.730 -0.300; O -0.943 -2.807 -0.458"}}, {"species": "RuEt(CO)2", "name": "dicarbonyl(ethyl)ruthenium", "formula": "C4H5O2Ru", "spin": "doublet", "⟨S²⟩_in_ωB97M-V": 0.755, "spins_tried": ["doublet", "quartet"], "starts_relaxed": {"by the learned potential": 30, "by DFT, until clearly higher": 3}, "in_PBE0-D3(BJ)": {"bonds_to_the_centre": [{"ligand": "Et", "count": 1, "distances_Å": {"Ru–C": 2.095}, "bond_order": 0.57, "relaxed_force_constant_N_per_m": 199, "ligand's_intrinsic_charge_e": -0.28}, {"ligand": "CO", "count": 1, "distances_Å": {"Ru–C": 1.858}, "bond_order": 1.13, "relaxed_force_constant_N_per_m": 327, "ligand's_intrinsic_charge_e": -0.06}, {"ligand": "CO", "count": 1, "distances_Å": {"Ru–C": 1.916}, "bond_order": 0.97, "relaxed_force_constant_N_per_m": 278, "ligand's_intrinsic_charge_e": -0.14}], "angles_degrees": {"C–Ru–C": [94, 101, 165]}, "centre's_charge_e": {"intrinsic": 0.48, "Bader": 0.68}, "centre's_intrinsic_spin_population": 1.09, "dipole_moment_D": 3.23, "highest_filled_level_eV": -6.88, "orbital_gap_eV": 4.08, "zero_point_energy_kJ_per_mol": 211.2, "entropy_at_298_K_J_per_mol_K": 387, "strongest_harmonic_infrared_bands_[cm⁻¹,km/mol]": [[510, 56], [591, 40], [2063, 1214], [2127, 600], [2163, 97]], "atoms_Å": "Ru 0.000 0.000 0.000; C -0.268 -1.699 -1.586; C 1.099 -1.416 -1.083; H -0.668 -2.680 -1.330; H -1.115 -1.008 -1.111; H -0.432 -1.490 -2.643; H 1.554 -2.209 -0.495; H 1.792 -1.014 -1.818; C 1.344 0.822 0.985; O 2.178 1.323 1.587; C -1.397 1.088 0.733; O -2.229 1.738 1.170"}}, {"species": "EtCp", "name": "ethylcyclopentadienyl radical", "formula": "C7H9", "smiles": "CCC1=CC=C[CH]1", "spin": "doublet", "⟨S²⟩_in_ωB97M-V": 0.765}], "notes_on_the_results": {"doubts": ["ωB97M-V's reaction energy is 32 kJ/mol below CCSD(T)'s 417 (both electronic), so the main value is unsure.", "The reaction energy by ωB97M(2) lies 49 kJ/mol outside the range of ωB97M-V, PBE0-D3(BJ) and r²SCAN-D4. Either side may be wrong, as where one determinant describes a species badly."]}, "run_times": ["search over shapes, conformers and spins, with the learned potential OrbMol-v2, 3 runs (12 to 28 atoms): 31 to 501 s each on 4 vCPUs (AMD EPYC).", "PBE0-D3(BJ) relaxations and vibrations, in our DFT code (28 atoms): 979 s on 16 vCPUs (AMD EPYC).", "single points in four functionals, with PBE0's charges and bond orders, in our DFT code (28 atoms): 206 s on 16 vCPUs (AMD EPYC).", "PBE0-D3(BJ) relaxations and vibrations, in our DFT code, 2 runs (12 to 16 atoms): 40 to 378 s each on 8 vCPUs (AMD EPYC).", "single points in four functionals, with PBE0's charges and bond orders, in our DFT code, 2 runs (12 to 16 atoms): 56 to 117 s each on 8 vCPUs (AMD EPYC).", "PBE0 single points without and with spin–orbit coupling, in our DFT code (28 atoms): 41 s on 8 vCPUs (AMD EPYC).", "CCSD(T) in a triple-zeta basis, and MP2 in a quadruple-zeta one, in our DFT code (28 atoms): 83 s on one H200.", "PBE0 single points without and with spin–orbit coupling, in our DFT code, 2 runs (12 to 16 atoms): 64 to 65 s each on 4 vCPUs (AMD EPYC).", "CCSD(T) in a triple-zeta basis, and MP2 in a quadruple-zeta one, in our DFT code, 2 runs (12 to 16 atoms): 399 to 857 s each on 16 vCPUs (AMD EPYC).", "PBE0-D3(BJ) single points of the two unrelaxed fragments, in our DFT code (12 atoms): 11 s on 8 vCPUs (AMD EPYC)."]}